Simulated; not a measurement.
{"formula": "InP", "space_group": "F-43m", "property": "sound speeds, the Debye temperature, and rough estimates of the thermal conductivity", "method": {"name": "Christoffel's equation for sound, starting from the crystal as relaxed in r²SCAN", "program": "VASP 6.6.1", "run_in": "r²SCAN", "by_quantity": ["Debye temperature, longitudinal speed of sound, transverse speed of sound: r²SCAN, from the elastic constants"], "in_general": "The elastic constants, from strained cells in the ground state's own method, give the speeds and the Debye temperature. Cahill's model gives the conductivity of a glass, and Slack's formula a rough one for the crystal, with no scattering calculated and the anharmonicity guessed from Poisson's ratio. In our test on 51 measured crystals, with r²SCAN's elastic constants, Slack's was typically off by a factor of 2.6, either way. The ground state's own program gives the stresses. Our own scripts fit the elastic constants to them, and apply the published formulas."}, "values": {"longitudinal_sound_speed_of_a_polycrystal_in_km/s": 4.9, "shear_sound_speed_of_a_polycrystal_in_km/s": 2.7, "Debye_mean_of_the_sound_speeds_in_km/s": 2.98, "highest_sound_speed_in_any_direction_in_km/s": 5.22, "lowest_sound_speed_in_any_direction_in_km/s": 2.18, "acoustic_impedance_of_a_polycrystal_in_MRayl": 23.0, "Debye_temperature_from_the_elastic_constants_in_K": 300, "least_lattice_thermal_conductivity_at_300_K_by_Cahill's_model_in_W/(m_K)": 0.61, "lattice_thermal_conductivity_at_300_K_by_Slack's_formula_in_W/(m_K)": 13.8}, "structure": {"cell": {"a": 5.906}, "sites": [["In", "4a", 0, 0, 0], ["P", "4c", 0.25, 0.25, 0.25]], "relaxed_in": "r²SCAN", "starting_structure": "a measured one from the Crystallography Open Database"}, "notes_on_the_results": {"notes": ["Sound, from the elastic constants by VASP's r²SCAN: in a polycrystal 4.90 km/s lengthwise and 2.70 in shear, from a bulk modulus of 67.3 GPa, a shear modulus of 34.2 GPa and a density of 4.70 g/cm³. Its acoustic impedance is 23.0 MRayl.", "The three waves' speeds in km/s are 4.54, 3.12 and 3.12 along a. Over all directions they range from 2.18 to 5.22.", "Debye temperature: 300 K, from a mean speed of 2.98 km/s, which is over the single crystal's directions and weights the slowest waves most.", "Cahill's model gives 0.61 W/(m K) at 300 K for the conductivity that its lattice would have as a glass, which is roughly the least that it could have.", "Slack's formula gives 14 W/(m K) at 300 K, for 2 atoms in the primitive cell and a Grüneisen parameter of 1.67, which is only guessed from Poisson's ratio, 0.28. No scattering of phonons was calculated."]}, "run_times": {"this_calculation": ["The learned potential PET-OMat, finite-difference Hessian to precondition DFT's relaxation, 2 runs (2 atoms): 11 s each on 4 vCPUs (AMD EPYC).", "VASP, r²SCAN relaxation in a fixed cell for the elastic constants, 2 runs (2 atoms, 7×7×7 k-mesh, 2 steps): 46 to 52 s each on 4 vCPUs (AMD EPYC).", "Together these used 8.0 vCPU-minutes."]}}